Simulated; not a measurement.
{"formula": "FeSiO3", "space_group": "Pbca", "property": "relaxed structure and ground state", "method": {"name": "PBE0", "program": "dft", "in_general": "The crystal is relaxed with density functional theory in a plane-wave PAW code, using PBE0, a hybrid functional with a quarter of exact exchange, with spin. DFT starts from a learned potential's guess (PET-MAD or PET-OMat) where that lies near the starting structure, and from the starting structure too where the guess goes far. A few collinear magnetic orders are tried wherever a moment survives, and the relaxation keeps the starting symmetry unless such an order lowers it. All this is at 0 K, for perfectly ordered crystals, without zero-point energy, spin–orbit coupling, a Hubbard U or long-range dispersion forces. Here r²SCAN relaxes each crystal first and searches its magnetic orders. PBE0 then relaxes it again on a coarser k-mesh, and its energy is corrected to the usual mesh by the change that r²SCAN shows between the two. In HSE06, where we tested it, that leaves an error of about 2 meV per atom in an insulator, and up to 20 in a metal. Where both functionals give a crystal no moments and a gap of over 0.15 eV, and r²SCAN shows that the coarser mesh displaces its structure, that is corrected in the same way."}, "values": {"volume_Å3_per_atom": 11.15, "density_g_per_cm3": 3.93, "formation_energy_eV_per_atom": -2.4, "band_gap_eV": 4.05, "least_direct_gap_eV": 4.05, "magnetic_order": "antiferromagnetic", "net_spin_moment_μB_per_formula_unit": 0.0, "largest_atomic_spin_moment_μB": 3.49}, "structure": {"cell": {"a": 5.291, "b": 18.434, "c": 9.145}, "sites": [["Fe", "8c", 0.1146, 0.1247, 0.1529], ["Fe", "8c", 0.1154, 0.1238, 0.5065], ["Si", "8c", 0.0628, 0.7256, 0.6624], ["Si", "8c", 0.223, 0.0254, 0.8334], ["O", "8c", 0.0535, 0.6869, 0.1603], ["O", "8c", 0.0717, 0.6853, 0.5063], ["O", "8c", 0.0657, 0.551, 0.7105], ["O", "8c", 0.1721, 0.1968, 0.7371], ["O", "8c", 0.1971, 0.566, 0.9818], ["O", "8c", 0.2255, 0.5628, 0.3341]], "relaxed_in": "PBE0", "starting_structure": "a measured one from the Crystallography Open Database", "before_relaxation": {"space_group": "Pbca", "cell": {"a": 5.239, "b": 18.417, "c": 9.073}, "sites": [["Fe", "8c", 0.1259, 0.1242, 0.1539], ["Fe", "8c", 0.1338, 0.1223, 0.5145], ["Si", "8c", 0.0486, 0.7276, 0.661], ["Si", "8c", 0.211, 0.0268, 0.8346], ["O", "8c", 0.039, 0.6847, 0.166], ["O", "8c", 0.06, 0.6881, 0.5039], ["O", "8c", 0.084, 0.5523, 0.7027], ["O", "8c", 0.182, 0.1977, 0.736], ["O", "8c", 0.193, 0.567, 0.9804], ["O", "8c", 0.215, 0.5611, 0.3374]]}}, "measured": ["Measured at an unlisted temperature: a = 5.239 Å, b = 18.417 Å and c = 9.073 Å (Hugh-Jones et al., Physics and Chemistry of Minerals, 1997; COD 9006422). That crystal was made under high pressure. The relaxed volume is 1.9% larger. In the measured cell, the relaxed fractional coordinates put every atom within 0.13 Å of its measured place."], "notes_on_the_results": {"notes": ["Relaxed FeSiO₃: space group Pbca, 80 atoms in the primitive cell, 11.15 Å³ per atom, 3.93 g/cm³", "Neighbours: Fe1 has 6 O at 2.08 to 2.24 Å [FeO₆ octahedron, angles 81 to 99°]. Fe2 has 6 O (4 at 1.97 to 2.12, 1 at 2.52 and 1 at 2.85 Å) [1 more O at 3.07 Å]. Si1 and Si2 have 4 O at 1.61 to 1.65 Å [SiO₄ tetrahedron, angles 101 to 117°]. O1 and O6 have 1 Si at 1.61 to 1.63 Å and 3 Fe at 2.10 to 2.24 Å. O2 and O5 have 1 Si at 1.61 Å and 2 Fe at 1.97 to 2.15 Å. O3 has 2 Si at 1.65 Å (135° apart) and 1 Fe at 2.85 Å. O4 has 2 Si at 1.63 and 1.65 Å (141° apart) and 1 Fe at 2.52 Å. The shortest Fe–Si distance is 2.91 Å, Fe–Fe 3.02 Å and Si–Si 3.05 Å.", "Formation energy: −2.400 eV per atom, from ferromagnetic bcc Fe (space group Im-3m), Si (space group Fd-3m) and O₂ molecules.", "Magnetism: antiferromagnetic, with no net moment. Spins are parallel out to 3.23 Å, and opposed in all of the Fe2–Fe2 pairs at 4.72 Å and in all of the Fe1–Fe2 pairs at 4.83 Å. The spins form alternating (010) layers, 4.6 Å apart. The moments within atomic spheres, whose radii are about 0.4 of each atom's shortest bond and so grow with it, are Fe1 ±3.49, Fe2 ±3.35, O1 ±0.08, O2 ±0.07, O5 ±0.06, O6 ±0.08 μB. r²SCAN searched the magnetic orders from 79 collinear starts, and its best with opposed spins was then relaxed in PBE0, as were parallel spins. In PBE0 it lies 1.3 meV per Fe below them. In r²SCAN itself, the best order with opposed spins lies 2.5 meV per Fe below parallel spins.", "r²SCAN had relaxed the crystal to 10.95 Å³ per atom.", "Band gap (PBE0): 4.05 eV, direct, at Γ. On this structure r²SCAN's gap is 0.92 eV, and direct."]}, "run_times": {"this_calculation": ["The learned potential PET-OMat, first guess at the structure, which DFT may not use (80 atoms): 17 s on 4 vCPUs (AMD EPYC).", "r²SCAN single point, 88 runs (80 atoms): from 13 s (18 k-points, light settings) to 4.2 min (18 k-points, spin-polarised, light settings) on 16 vCPUs, summing to 1.7 h.", "r²SCAN relaxation (80 atoms, 24 k-points, spin-polarised, 10 steps): 2.7 min on 16 vCPUs (AMD EPYC).", "PBE0 single point, 3 runs (80 atoms, spin-polarised): from 2.2 min (6 k-points) to 6.1 min (4 k-points) on 32 vCPUs, summing to 13 min.", "PBEsol+U single point, 4 runs (80 atoms, 6 k-points, spin-polarised): 82 s to 5.9 min each on 4 vCPUs, summing to 15 min.", "PBEsol+U search for the lowest filling of the orbitals, 2 runs (80 atoms, 6 k-points, spin-polarised, light settings): 4.0 to 4.7 min each on 16 vCPUs (AMD EPYC).", "PBE0 single point, 2 runs (80 atoms, 4 k-points, spin-polarised): 15 to 26 min each on 32 vCPUs (Intel Xeon).", "PBE0 relaxation, 2 runs (80 atoms, 4 k-points, spin-polarised, 7 steps): 4.8 to 7.7 min each on 32 vCPUs.", "r²SCAN single point with band energies, 2 runs (80 atoms, 40 k-points, spin-polarised): 2.9 min (bands at 5 k-points) and 6.5 min (bands at 72 k-points) on 16 vCPUs.", "Together these used 69 vCPU-hours."]}}